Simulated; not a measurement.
{"formula": "C12H14CdCl2N2", "space_group": "P2_1/c", "property": "electric field gradients and quadrupole couplings", "method": {"name": "r²SCAN+rVV10", "program": "dft", "known_error": "In our tests on 74 crystals, 83 quadrupole couplings of various elements lay typically 10% from the measured ones, and within 25% four times in five, though small ones can be far off."}, "notes": ["The gradients are for atoms at rest. Vzz is the tensor's principal value of largest size. A coupling is the size of eQVzz/h, for the isotope's tabulated quadrupole moment Q (Stone, IAEA, INDC(NDS)-0833, 2021). A site's number counts its element's sites in the structure's order.", "Our tests had no ²H, and no ¹⁴N in a molecule. Where water or a CH₃, NH₃ or NH₄ group turns, a measured coupling is an average, and can be far smaller.", "The remaining notes are on the crystal's structure and ground state.", "The gap in r²SCAN+rVV10 is typically 20 to 30% too narrow, by our tests."], "caution": "Some of these results are doubtful; see the notes after them.", "structure": {"cell": {"a": 3.79, "b": 14.585, "c": 11.398, "beta": 88.74}, "sites": [["N", "4e", 0.0087, 0.1563, 0.0525], ["H", "4e", 0.0717, 0.0891, 0.6403], ["H", "4e", 0.0143, 0.5721, 0.1119], ["H", "4e", 0.2279, 0.6979, 0.5989], ["H", "4e", 0.2499, 0.1254, 0.2069], ["H", "4e", 0.2982, 0.2095, 0.7697], ["H", "4e", 0.3609, 0.646, 0.1493], ["H", "4e", 0.4149, 0.5685, 0.031], ["Cd", "2a", 0, 0, 0], ["C", "4e", 0.0544, 0.1604, 0.614], ["C", "4e", 0.1107, 0.7219, 0.5185], ["C", "4e", 0.093, 0.685, 0.9925], ["C", "4e", 0.152, 0.1811, 0.1538], ["C", "4e", 0.1792, 0.228, 0.6876], ["C", "4e", 0.2284, 0.6145, 0.0757], ["Cl", "4e", 0.5104, 0.0339, 0.8419]], "relaxed_in": "r²SCAN+rVV10", "starting_structure": "a measured one from the Crystallography Open Database"}, "values": {"sites": {"N": {"Vzz_1e21_V_per_m2": -7.13, "asymmetry": 0.25, "isotope": "14N", "quadrupole_coupling_size_MHz": 3.52, "highest_NQR_line_MHz": 2.86}, "H1": {"Vzz_1e21_V_per_m2": 2.82, "asymmetry": 0.04, "isotope": "2H", "quadrupole_coupling_size_MHz": 0.195, "highest_NQR_line_MHz": 0.148}, "H2": {"Vzz_1e21_V_per_m2": 2.77, "asymmetry": 0.02, "isotope": "2H", "quadrupole_coupling_size_MHz": 0.191, "highest_NQR_line_MHz": 0.144}, "H3": {"Vzz_1e21_V_per_m2": 2.75, "asymmetry": 0.08, "isotope": "2H", "quadrupole_coupling_size_MHz": 0.19, "highest_NQR_line_MHz": 0.146}, "H4": {"Vzz_1e21_V_per_m2": 2.77, "asymmetry": 0.08, "isotope": "2H", "quadrupole_coupling_size_MHz": 0.191, "highest_NQR_line_MHz": 0.147}, "H5": {"Vzz_1e21_V_per_m2": 2.87, "asymmetry": 0.05, "isotope": "2H", "quadrupole_coupling_size_MHz": 0.198, "highest_NQR_line_MHz": 0.151}, "H6": {"Vzz_1e21_V_per_m2": 2.84, "asymmetry": 0.03, "isotope": "2H", "quadrupole_coupling_size_MHz": 0.196, "highest_NQR_line_MHz": 0.149}, "H7": {"Vzz_1e21_V_per_m2": 2.83, "asymmetry": 0.02, "isotope": "2H", "quadrupole_coupling_size_MHz": 0.195, "highest_NQR_line_MHz": 0.147}, "Cd": {"Vzz_1e21_V_per_m2": -7.25, "asymmetry": 0.11}, "C1": {"Vzz_1e21_V_per_m2": 3.7, "asymmetry": 0.08}, "C2": {"Vzz_1e21_V_per_m2": 2.77, "asymmetry": 0.78}, "C3": {"Vzz_1e21_V_per_m2": 2.91, "asymmetry": 0.29}, "C4": {"Vzz_1e21_V_per_m2": 3.01, "asymmetry": 0.83}, "C5": {"Vzz_1e21_V_per_m2": 3.11, "asymmetry": 0.04}, "C6": {"Vzz_1e21_V_per_m2": 0.69, "asymmetry": 0.28}, "Cl": {"Vzz_1e21_V_per_m2": -6.28, "asymmetry": 0.13, "Vzz_axis": "at 20° to the line to its nearest atom, an H", "isotope": "35Cl", "quadrupole_coupling_size_MHz": 12.4, "highest_NQR_line_MHz": 6.22}}}, "ground_state": {"method": "r²SCAN+rVV10", "program": "dft", "energy_above_hull_meV_per_atom": 148, "magnetic_order": "none"}, "notes_on_the_results": {"notes": ["Among the atoms of Cl, Vzz lies along 2 different directions.", "By Löwdin's projections, Cl's p orbital along the axis of Vzz holds 1.95 electrons, and the two across it 1.88 each on average. These counts move charge from anions to cations, so they compare only between sites with like neighbours, and to about 0.03 electron. In our tests an imbalance of under 0.2 electron followed the gradient poorly.", "Where the asymmetry is near 1, Vzz's sign and axis say little.", "The remaining notes are on the crystal's structure and ground state.", "Its volume ends 6% smaller than in the measured structure from which it began. The calculation leaves out thermal and zero-point expansion."]}, "run_times": {"this_property": ["r²SCAN+rVV10 single point with electric field gradients (62 atoms, 64 k-points): 23 s on 16 vCPUs (AMD EPYC).", "r²SCAN+rVV10 single point (62 atoms, 64 k-points): 32 s on 16 vCPUs (AMD EPYC).", "Together these used 15 vCPU-minutes."]}}